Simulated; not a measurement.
{"material": "amorphous SiO₂/largely crystalline HfO₂ with an oxide layer of 75% Ac and 25% Eu", "family": "dipole layers between amorphous silica and largely crystalline hafnia", "design": {"dopant": "Eu", "codopant": "Ac", "share": 75}, "added_cations_1e14_per_cm2": {"Ac": 5.44, "Eu": 1.81}, "method": "Learned potentials made this structure. NEP89 quenched the two films, and PET-MAD relaxed them, and then, with every mass set to 25 u, melted the middle of the stack at 5000 K, held it at 3200 K for 4.5 ps, cooled it to 1400 K in 9 ps and then to 100 K, and relaxed it. r²SCAN in VASP at 420 eV (PAW, Γ point, dipole correction) then relaxed it for up to 12 steps, towards 0.12 eV/Å. Atoms tagged 0 stayed where the potentials put them, and those tagged 2 moved as one body. A threshold shift is the vacuum step of a blank, which is the same stack with a layer of HfO₂, less this stack's. The learned potential is poor for open 4f shells, so it melted Y in place of Eu, and only the DFT relaxation tells the two apart. There Eu is trivalent, with its 4f electrons held in the core, so their levels are left out of the gap. Our DFT code has no PAW file of Eu, Gd or Yb with 4f in the core, so VASP calculated these cells. The undoped ones are our DFT code's.", "check_against_measurements": "This method missed its check: for six elements, differences between mean shifts were 0.32 V off, where 0.25 was allowed and predicting no change gives 0.44. That supports a large change's direction, and not its size. The other quantities are unchecked. No measured shift was compared for Ac. No measured shift was compared for Eu.", "limits": "There is no silicon channel, gate metal or fixed charge, and the layer was put at the interface by hand. The potentials have no explicit long-range electrostatics. PET-MAD's energies favour large dipoles more than r²SCAN's do, so it probably exaggerates differences between layers. The slab's free faces can set its gap. The melt's height is fixed by an assumed volume for each oxide, which the added thickness mostly repeats.", "note": "This is one small glass. Its step scatters from glass to glass by 0.6 to 1.2 V, depending on the layer, so only the mean of many is a prediction. A state's shares are of its weight inside VASP's PAW spheres, and another division would give other shares.", "zero_of_the_shifts": "The blank only adds HfO₂ to HfO₂, which should shift nothing, yet its vacuum step lies 0.26 ± 0.05 V from that of the stack with no layer, for an unknown cause. So the zero of these shifts is unsure by about that much, and those from the blank were mostly more negative than the measured ones.", "threshold_shift_of_all_cells_V": {"mean": -0.591, "standard_error": 0.068, "cells": 127, "mean_from_the_stack_with_no_layer": -0.326}, "r2SCAN": {"vacuum_step_hafnia_less_silica_eV": -1.06, "slab_gap_eV": 4.19, "highest_filled_state_shares": {"Si": 0.0, "O": 0.91, "Hf": 0.07, "Ac": 0.0, "Eu": 0.02}, "lowest_empty_state_shares": {"Si": 0.01, "O": 0.17, "Hf": 0.72, "Ac": 0.07, "Eu": 0.03}, "threshold_shift_V": -0.413, "largest_force_left_eV_per_angstrom": 0.074, "dopants": {"Ac": {"effective_coordination_number": 5.87, "oxygen_bond_angstrom": 2.548, "share_of_its_oxygens_on_Si": 0.53, "share_of_its_oxygens_on_Hf": 0.57}, "Eu": {"effective_coordination_number": 5.2, "oxygen_bond_angstrom": 2.345, "share_of_its_oxygens_on_Si": 0.45, "share_of_its_oxygens_on_Hf": 0.55}}, "Si_O_Si_bridges": 40, "oxygens_on_one_Si": 16, "O_O_bonds": 0}, "structure_from_the_learned_potentials": {"cell_angstrom": [10.5, 10.5, 30.0], "elements": "Si Si O O O O O Si O O Si O O O Si O O O Si O O Si Si O O O O Si O O O O Si O Si O Si O Si O O O O O Si O Si Si Si O O Si Si O O O O O O Si O O O O O Si O Si Si O Si O O O O Hf O Hf Hf Hf O O O O O O Hf Hf Hf O O O Hf Hf Hf O O O O O Hf O O O O Hf Hf O O Hf O Hf O O O Hf Hf O O O Hf Hf O O Hf O Hf Hf O Hf O Hf O O O O O O O O O O O O Ac O O Eu O O O Ac O O Eu Ac O Ac O Ac O O Ac O", "tags": "00011101010000001100100100011011000111101101111110000000010110110001011022212212211211211212211211212222111122221212121212111122212211111111222211111111111111111111", "positions_angstrom": [[7.484, 8.54, 6.323], [7.099, 0.85, 6.312], [1.597, 6.34, 5.981], [3.638, 2.167, 13.604], [8.369, 5.616, 11.945], [8.187, 7.532, 10.096], [4.735, 9.194, 8.99], [1.621, 7.762, 11.123], [6.748, 2.186, 5.445], [10.137, 1.899, 11.713], [2.865, 2.581, 6.448], [6.34, 3.605, 7.556], [8.898, 7.745, 6.37], [1.711, 3.65, 6.011], [1.023, 4.974, 6.622], [5.766, 0.5, 7.212], [2.164, 4.855, 14.193], [6.108, 7.007, 11.835], [5.43, 6.338, 6.087], [4.28, 2.982, 5.808], [6.969, 2.655, 10.44], [6.027, 9.98, 8.462], [9.657, 0.68, 8.142], [2.499, 1.358, 18.497], [5.428, 6.012, 7.702], [2.886, 7.628, 7.938], [1.308, 4.886, 8.224], [5.546, 7.273, 13.328], [1.8, 6.24, 10.604], [9.919, 5.189, 6.431], [6.576, 0.182, 9.811], [2.974, 6.906, 15.823], [6.574, 5.019, 8.339], [10.076, 2.051, 8.936], [5.82, 3.424, 6.015], [3.052, 4.066, 10.092], [5.971, 1.452, 10.619], [5.853, 1.134, 12.259], [3.374, 5.574, 14.985], [6.456, 7.503, 5.657], [1.86, 1.761, 10.278], [0.457, 4.005, 10.5], [7.07, 8.876, 7.871], [4.658, 6.056, 13.994], [7.352, 6.378, 10.932], [6.596, 5.282, 9.954], [9.508, 0.295, 14.954], [5.236, 1.957, 13.577], [9.601, 8.137, 9.491], [3.097, 2.569, 8.048], [2.08, 8.963, 5.852], [1.762, 10.338, 6.682], [2.645, 7.499, 6.333], [8.332, 1.097, 7.332], [2.472, 10.2, 8.126], [7.482, 9.965, 5.512], [10.321, 6.966, 8.381], [2.604, 8.763, 10.355], [4.007, 6.961, 5.644], [1.662, 4.869, 9.787], [1.798, 7.806, 12.71], [2.395, 1.121, 5.927], [9.506, 9.723, 9.018], [4.457, 1.736, 10.136], [0.201, 0.15, 7.012], [9.241, 6.435, 7.26], [7.943, 5.784, 7.952], [0.34, 2.352, 10.37], [3.154, 8.936, 8.86], [0.065, 8.117, 10.808], [3.157, 2.505, 9.636], [5.884, 4.93, 5.359], [5.688, 4.207, 22.624], [5.69, 7.707, 22.618], [8.215, 0.714, 22.819], [8.404, 0.248, 17.661], [8.212, 7.712, 22.816], [4.431, 0.707, 24.202], [2.774, 0.788, 20.333], [9.681, 4.21, 24.214], [2.961, 7.704, 22.809], [4.088, 4.678, 16.211], [4.339, 2.095, 20.615], [0.441, 0.72, 22.62], [1.654, 2.406, 20.982], [1.486, 5.939, 21.014], [4.433, 4.205, 24.207], [6.052, 0.815, 20.467], [7.704, 7.677, 20.113], [5.721, 2.459, 24.582], [6.489, 0.74, 18.418], [0.437, 4.207, 22.631], [9.681, 7.71, 24.202], [9.017, 3.756, 15.824], [7.629, 4.423, 19.26], [3.282, 2.453, 24.636], [4.989, 7.44, 17.955], [9.525, 4.043, 19.706], [0.473, 9.462, 24.565], [4.452, 10.165, 19.692], [1.85, 9.458, 23.097], [0.439, 7.706, 22.62], [2.965, 0.71, 22.811], [3.282, 9.455, 24.623], [9.599, 7.429, 20.209], [0.966, 2.507, 17.74], [4.922, 4.062, 20.687], [1.819, 4.075, 18.766], [8.532, 5.965, 24.635], [9.685, 0.711, 24.205], [5.692, 0.717, 22.622], [1.846, 2.457, 23.11], [9.894, 1.364, 18.304], [5.721, 9.458, 24.569], [0.054, 4.085, 16.854], [7.097, 5.96, 23.107], [0.976, 7.76, 20.476], [8.213, 4.21, 22.828], [0.483, 0.536, 14.362], [3.283, 5.96, 24.633], [5.16, 9.4, 17.887], [7.1, 9.462, 23.106], [7.003, 9.496, 20.887], [1.824, 9.541, 20.89], [6.516, 9.655, 14.535], [6.927, 2.645, 20.801], [4.43, 7.705, 24.197], [1.845, 5.954, 23.11], [8.534, 9.461, 24.634], [0.772, 4.144, 20.512], [0.472, 5.962, 24.581], [7.097, 2.461, 23.112], [1.47, 7.387, 18.568], [8.35, 9.006, 18.574], [3.857, 10.066, 16.677], [9.54, 9.763, 16.253], [5.614, 4.046, 18.825], [3.85, 5.54, 20.2], [6.7, 9.451, 16.465], [8.835, 1.612, 15.735], [8.534, 2.46, 24.641], [5.721, 5.959, 24.574], [0.473, 2.457, 24.584], [2.962, 4.206, 22.824], [6.367, 5.992, 16.376], [6.205, 3.215, 13.874], [7.746, 6.346, 18.429], [1.513, 2.611, 13.958], [5.504, 0.892, 14.824], [8.314, 10.284, 13.956], [6.809, 7.539, 14.356], [8.155, 3.166, 12.314], [8.718, 5.751, 15.489], [9.987, 3.731, 13.994], [3.182, 5.983, 18.233], [10.406, 6.174, 13.488], [0.426, 7.711, 15.117], [9.883, 7.368, 17.162], [7.034, 5.797, 20.824], [2.357, 9.037, 14.743], [2.029, 2.27, 16.065], [4.83, 8.736, 13.563], [4.316, 2.13, 16.813], [7.585, 3.91, 17.239]]}, "structure_after_r2SCAN": {"cell_angstrom": [10.5, 10.5, 30.0], "elements": "Si Si O O O O O Si O O Si O O O Si O O O Si O O Si Si O O O O Si O O O O Si O Si O Si O Si O O O O O Si O Si Si Si O O Si Si O O O O O O Si O O O O O Si O Si Si O Si O O O O Hf O Hf Hf Hf O O O O O O Hf Hf Hf O O O Hf Hf Hf O O O O O Hf O O O O Hf Hf O O Hf O Hf O O O Hf Hf O O O Hf Hf O O Hf O Hf Hf O Hf O Hf O O O O O O O O O O O O Ac O O Eu O O O Ac O O Eu Ac O Ac O Ac O O Ac O", "tags": "00011101010000001100100100011011000111101101111110000000010110110001011022212212211211211212211211212222111122221212121212111122212211111111222211111111111111111111", "positions_angstrom": [[7.484, 8.54, 6.323], [7.099, 0.85, 6.312], [1.597, 6.34, 5.981], [3.918, 2.435, 13.597], [8.398, 5.725, 11.863], [8.166, 7.592, 10.015], [4.735, 9.194, 8.99], [1.612, 7.769, 11.126], [6.748, 2.186, 5.445], [10.205, 1.803, 11.676], [2.865, 2.581, 6.448], [6.34, 3.605, 7.556], [8.898, 7.745, 6.37], [1.711, 3.65, 6.011], [1.023, 4.974, 6.622], [5.766, 0.5, 7.212], [2.153, 4.803, 14.077], [6.103, 7.099, 11.74], [5.43, 6.338, 6.087], [4.28, 2.982, 5.808], [7.119, 2.683, 10.091], [6.027, 9.98, 8.462], [9.657, 0.68, 8.142], [2.531, 1.219, 18.333], [5.428, 6.012, 7.702], [2.886, 7.628, 7.938], [1.308, 4.886, 8.224], [5.491, 7.263, 13.234], [1.742, 6.239, 10.595], [9.919, 5.189, 6.431], [6.585, 0.172, 9.805], [3.134, 6.798, 15.726], [6.574, 5.019, 8.339], [10.076, 2.051, 8.936], [5.82, 3.424, 6.015], [3.07, 4.097, 10.078], [6.088, 1.561, 10.484], [6.098, 1.456, 12.147], [3.416, 5.475, 14.825], [6.456, 7.503, 5.657], [1.936, 1.76, 10.276], [0.479, 3.958, 10.497], [7.07, 8.876, 7.871], [4.626, 5.972, 13.76], [7.345, 6.457, 10.879], [6.595, 5.309, 9.946], [9.565, 0.088, 14.79], [5.498, 2.128, 13.56], [9.606, 8.158, 9.48], [3.097, 2.569, 8.048], [2.08, 8.963, 5.852], [1.762, 10.338, 6.682], [2.645, 7.499, 6.333], [8.332, 1.097, 7.332], [2.472, 10.2, 8.126], [7.482, 9.965, 5.512], [10.321, 6.966, 8.381], [2.61, 8.746, 10.345], [4.007, 6.961, 5.644], [1.659, 4.869, 9.788], [1.815, 7.783, 12.695], [2.395, 1.121, 5.927], [9.508, 9.741, 9.004], [4.541, 1.813, 10.098], [0.201, 0.15, 7.012], [9.241, 6.435, 7.26], [7.943, 5.784, 7.952], [0.398, 2.297, 10.35], [3.154, 8.936, 8.86], [0.068, 8.155, 10.785], [3.213, 2.537, 9.631], [5.884, 4.93, 5.359], [5.79, 4.134, 22.411], [5.792, 7.634, 22.404], [8.318, 0.64, 22.605], [8.439, 0.138, 17.44], [8.315, 7.638, 22.602], [4.533, 0.634, 23.988], [2.899, 0.706, 20.141], [9.783, 4.136, 24.0], [3.063, 7.631, 22.595], [4.142, 4.524, 15.995], [4.457, 2.043, 20.394], [0.543, 0.647, 22.407], [1.799, 2.335, 20.801], [1.486, 5.883, 20.817], [4.535, 4.132, 23.994], [6.15, 0.75, 20.272], [7.719, 7.588, 19.901], [5.823, 2.386, 24.368], [6.599, 0.714, 18.273], [0.539, 4.134, 22.417], [9.784, 7.637, 23.989], [8.966, 3.555, 15.596], [7.737, 4.264, 19.082], [3.384, 2.38, 24.423], [5.187, 7.372, 17.859], [9.646, 3.95, 19.558], [0.575, 9.388, 24.351], [4.581, 10.111, 19.536], [1.952, 9.384, 22.884], [0.541, 7.633, 22.406], [3.067, 0.637, 22.598], [3.385, 9.382, 24.409], [9.651, 7.57, 19.928], [0.981, 2.338, 17.542], [5.032, 4.013, 20.489], [1.883, 3.933, 18.522], [8.634, 5.892, 24.422], [9.787, 0.638, 23.991], [5.794, 0.644, 22.409], [1.948, 2.384, 22.897], [9.966, 1.144, 18.153], [5.823, 9.385, 24.356], [0.013, 3.808, 16.637], [7.2, 5.886, 22.893], [1.036, 7.72, 20.278], [8.315, 4.137, 22.614], [0.535, 0.37, 14.207], [3.385, 5.887, 24.419], [5.393, 9.317, 17.764], [7.202, 9.388, 22.892], [7.094, 9.43, 20.727], [1.953, 9.46, 20.713], [6.548, 9.613, 14.366], [7.027, 2.597, 20.597], [4.532, 7.631, 23.983], [1.947, 5.881, 22.896], [8.636, 9.387, 24.42], [0.917, 4.06, 20.286], [0.574, 5.889, 24.368], [7.199, 2.388, 22.899], [1.568, 7.305, 18.419], [8.056, 8.853, 18.318], [4.061, 9.968, 16.574], [9.615, 9.59, 16.119], [5.659, 4.114, 18.626], [3.853, 5.429, 20.132], [6.801, 9.542, 16.255], [8.857, 1.396, 15.582], [8.636, 2.386, 24.427], [5.823, 5.885, 24.36], [0.575, 2.384, 24.37], [3.064, 4.133, 22.611], [6.412, 5.79, 16.209], [6.589, 3.278, 13.987], [7.867, 6.15, 18.294], [1.579, 2.519, 13.774], [5.672, 0.915, 14.663], [8.387, 10.048, 13.786], [6.726, 7.482, 14.304], [8.249, 3.27, 12.045], [8.727, 5.563, 15.364], [10.02, 3.598, 13.83], [3.308, 5.9, 18.059], [10.458, 6.094, 13.435], [0.519, 7.539, 15.113], [9.889, 7.203, 17.088], [7.117, 5.705, 20.673], [2.389, 8.969, 14.781], [2.057, 2.066, 15.889], [4.794, 8.736, 13.455], [4.371, 2.042, 16.66], [7.674, 3.655, 17.147]]}, "run_times": ["melt and quench of 2 cells with the learned potential PET-MAD, 64 runs (164 atoms): 3,180 to 7,196 s each on 4 vCPUs (AMD EPYC).", "r²SCAN relaxation in VASP, 128 runs (164 atoms): 1,221 to 12,076 s each on 16 vCPUs (AMD EPYC, Intel Xeon).", "HSE06 single point in VASP, 4 runs (164 atoms): 1,514 to 2,201 s each on 16 vCPUs (AMD EPYC)."]}